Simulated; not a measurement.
{"formula": "La2Pt2In", "space_group": "Cmmm", "property": "plasma frequency and Fermi velocity", "method": {"name": "r²SCAN", "program": "The DFT code and BoltzTraP2 26.3.1", "known_error": "In our tests on 28 metals, its plasma frequencies missed the measured ones by 13% in the median and were mostly too high, most of all in the magnets Fe and FeSn, at 1.7 and 2.6 times the measured."}, "notes": ["BoltzTraP2 interpolated the bands from 1836 irreducible k-points. The sums over the Fermi surface are at 300 K, without spin–orbit coupling. The plasma frequency is Drude's, unscreened. All electrons are taken to have one mean free path λ, which isn't calculated. Correlations that make electrons heavier are left out."], "caution": "The crystal's structure or ground state is in some doubt; see the notes after the results.", "values": {"plasma_frequency_eV": 3.55, "rms_fermi_velocity_1e5_m_per_s": 4.49, "resistivity_times_mean_free_path_1e-16_ohm_m2": 19.6, "lowest_plasma_frequency_eV": 3.12, "highest_plasma_frequency_eV": 4.07, "resistivity_times_mean_free_path_along_best_axis_1e-16_ohm_m2": 16.1, "resistivity_times_mean_free_path_along_worst_axis_1e-16_ohm_m2": 23.8}, "structure": {"cell": {"a": 4.264, "b": 15.328, "c": 3.909}, "sites": [["La", "4i", 0, 0.1366, 0], ["Pt", "4j", 0, 0.3141, 0.5], ["In", "2c", 0.5, 0, 0.5]], "relaxed_in": "r²SCAN", "starting_structure": "a calculated one from the Alexandria database"}, "ground_state": {"method": "r²SCAN", "program": "dft", "energy_above_hull_meV_per_atom": 36, "magnetic_order": "none"}, "notes_on_the_results": {"notes": ["The plasma frequency is 4.07 eV along a, 3.39 along c and 3.12 along b, with a root mean square of 3.55. On their own k-mesh, these sums have 0.61 states per eV and atom at the Fermi level.", "The resistivity times λ is 16.1 × 10⁻¹⁶ Ω m² along a, 20.3 along c and 23.8 along b, with a harmonic mean of 19.6.", "The remaining notes are on the crystal's structure and ground state.", "Another structure of this formula, one built by analogy with a form of Ce₂Pt₂In, in space group P4/mbm, lies 26 meV per atom below the crystal."]}, "run_times": {"this_property": ["r²SCAN single point with band energies, 2 runs (5 atoms, 324 k-points): 23 s (bands at 110 k-points) and 30 s (bands at 290 k-points) on 4 vCPUs (Intel Xeon).", "r²SCAN single point with band energies, 5 runs (5 atoms, 324 k-points): from 8 s (bands at 320 k-points) to 17 s (bands at 1,836 k-points) on 16 vCPUs, summing to 52 s.", "BoltzTraP2, band interpolation and Boltzmann transport, 4 runs (5 atoms, 5 bands): from 5 s (110 irreducible k-points) to 21 s (1,836 irreducible k-points) on 4 vCPUs (AMD EPYC), summing to 40 s.", "Together these used 20 vCPU-minutes."]}}